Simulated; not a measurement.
{"formula": "TiVO4", "space_group": "P2_1/c", "property": "surface energy and band edges", "of": {"face": "(0 1 0)", "termination": "2 O, with TiV at 0.90 Å beneath it as cut"}, "method": {"name": "r²SCAN+U (U = 1.4 eV on Ti and 1 eV on V) on a slab", "program": "dft", "known_error": "Magnets with a gap are untested, and on ten faces of other crystals ionisation energies were on average 0.8 eV too low in r²SCAN and 0.4 eV off in HSE06, and up to 1.7 and 1.1 too low. No slab in those tests had a U."}, "notes": ["The slab was started in the crystal's magnetic order, and no other was tried at the face.", "The band edges are the crystal's own, and leave out the face's states in the gap.", "The moments are sizes, for each element's outermost atoms, however deep those lie. Each is within a sphere whose radius is about 0.4 of its atom's shortest bond, so a change in that bond at the face changes the value by that alone.", "The cut breaks 7.4 Ti–O (1.95 Å) and 7.4 V–O (1.89 Å) bonds per nm², for the two new faces together.", "The slab is bare and stoichiometric. A learned potential (PET-OMat) chose its cut and starting positions, from which r²SCAN+U relaxed it, with its middle held. A reconstruction may have been missed.", "The remaining notes are on the crystal's structure and ground state.", "r²SCAN+U can choose the wrong magnetic order, or give one to a crystal that really has none.", "A U can give moments to a compound with one d electron that really has none, as it does the metal SrVO₃, and VO₂, whose ions really pair."], "caution": "Some of these results are doubtful; see the notes after them.", "structure": {"cell": {"a": 5.413, "b": 4.524, "c": 5.413, "beta": 113.52}, "sites": [["Ti", "2a", 0, 0, 0], ["V", "2d", 0.5, 0, 0.5], ["O", "4e", 0.1523, 0.1946, 0.3472], ["O", "4e", 0.3525, 0.705, 0.6488]], "relaxed_in": "r²SCAN+U (U = 1.4 eV on Ti and 1 eV on V)", "starting_structure": "a calculated one from the Alexandria database", "slab": {"atoms": 120, "thickness_A": 22.6, "surface_cell": {"a": 5.41, "b": 9.99, "gamma": 83.7}}}, "values": {"surface_energy_J_per_m2": 0.92, "ionisation_energy_eV": 6.84, "electron_affinity_eV": 6.05, "gap_at_face_eV": 0.4, "filled_surface_states_above_valence_top_eV": 0.4, "tensile_surface_stress_averaged_over_directions_N_per_m": 0.8, "outer_atoms_move_out_from_slab_middle_A": {"O": {"least": -0.01, "greatest": 0.11}}, "moment_within_spheres_of_topmost_atoms_μB": {"V": 0.7}, "their_moment_within_spheres_in_the_crystal_μB": {"V": 0.82}}, "ground_state": {"method": "r²SCAN+U", "program": "dft", "energy_above_hull_meV_per_atom": 20, "magnetic_order": "antiferromagnetic"}, "notes_on_the_results": {"notes": ["A calculation of the band edges in HSE06 failed.", "In the slab's middle, the orbitals that have a U started from the crystal's own filling. Near its faces they went on from a thinner slab's, which had started from that too. The free atoms were slightly shaken. Some or all of the outer V ions ended in another filling than the crystal's. The outer ions' other fillings weren't searched, and one may lie lower.", "The remaining notes are on the crystal's structure and ground state.", "Another structure of this formula, one from Alexandria in space group C2/m, lies 15 meV per atom below the crystal."]}, "run_times": {"this_property": ["The learned potential PET-OMat, first guess at the structure, which DFT may not use (24 atoms): 7 s on 4 vCPUs (AMD EPYC).", "The learned potential PET-OMat, screening and relaxations of candidate slabs, 4 runs: from 73 s (at most 96 atoms, 1 face) to 6.5 min (at most 96 atoms, 10 faces) on 16 vCPUs (AMD EPYC), summing to 14 min.", "r²SCAN+U relaxation in a fixed cell, 9 runs (spin-polarised): from 1.8 min (24 atoms, 132 k-points, 8 steps) to 24 min (96 atoms, 12 k-points, cell with vacuum, 8 steps) on 16 vCPUs, summing to 1.9 h.", "r²SCAN+U single point, 12 runs (spin-polarised): from 24 s (24 atoms, 144 k-points) to 7.4 min (144 atoms, 12 k-points, cell with vacuum) on 16 vCPUs, summing to 38 min.", "r²SCAN+U single point with band energies, 4 runs (spin-polarised): from 27 s (24 atoms, 105 k-points, bands at 1 k-point) to 21 min (144 atoms, 12 k-points, bands at 17 k-points, cell with vacuum) on 16 vCPUs, summing to 45 min.", "r²SCAN+U single point with band energies (24 atoms, 32 k-points, bands at 1 k-point, spin-polarised): 34 s on 4 vCPUs (Intel Xeon).", "HSE06 single point with band energies (24 atoms, 32 k-points, bands at 5 k-points, spin-polarised): 93 s on 16 vCPUs (Intel Xeon).", "HSE06 single point, unfinished (96 atoms, 6 k-points, spin-polarised, cell with vacuum): 13 h on 32 vCPUs (Intel Xeon).", "HSE06 single point, unfinished (72 atoms, 6 k-points, spin-polarised, cell with vacuum): 20 h on 16 vCPUs (AMD EPYC).", "HSE06 single point (72 atoms, 8 k-points, spin-polarised, cell with vacuum): 76 min on 32 vCPUs (AMD EPYC).", "Together these used 818 vCPU-hours.", "These runs were for 3 cuts of its faces together."]}}